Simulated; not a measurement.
{"formula": "KTm2Cu3Se5", "space_group": "Cmcm", "property": "vacancy", "of": {"defect": "Cu vacancy", "site": ["Cu", "8f", 0, 0.4168, 0.5288], "charge": 0}, "method": {"name": "r²SCAN supercell, relaxed in a fixed cell", "program": "our DFT code", "known_error": "In 25 pure metals the vacancy's energy was 0.3 eV from the measured one on average and up to 1.1 eV off, and five vacancies other than O's in compounds with a gap were 0.2 to 1.1 eV too low; no alloy or metallic compound was checked, and of magnetic compounds only two oxides, whose O vacancies were 0.3 and 0.9 eV too high."}, "notes": ["It is in a supercell of 110 atoms that repeats every 12.4 Å.", "The 4f electrons of Tm are held in the core, so a vacancy's electrons or holes can't change their number here. If they do in the real crystal, the vacancy takes less energy.", "This functional tends to spread holes that may really be localised, with a distortion and a deep level, and no starting structure was made to localise a single one.", "Only the neutral defect was calculated, though in a crystal with a gap a charged one may cost less.", "An element's sites are numbered in the order in which the structure lists them.", "The remaining notes are on the crystal's structure and ground state.", "Tm is calculated as trivalent, with its 4f electrons held in the core, so their moment and levels are left out. Its PAW file is pslibrary's, regenerated with an added f projector that was set by agreement with VASP.", "Tm's empty 4f level may really lie below the conduction band, and narrow the gap.", "r²SCAN puts Cu's and Ag's filled d levels too high, so such a compound's gap is typically 0.6 to 1.1 eV too narrow, and can close."], "caution": "Some of these results are doubtful; see the notes after them.", "values": {"formation_energy_with_its_atom_put_in_its_element_eV": 0.05, "the_same_with_no_atom_moved_eV": 0.21, "element_as": "fcc Cu (space group Fm-3m)", "change_of_net_moment_without_4f_moments_muB": null}, "structure": {"cell": {"a": 4.061, "b": 14.281, "c": 16.764}, "sites": [["K", "4c", 0, 0.0619, 0.25], ["Tm", "8f", 0, 0.1926, 0.5935], ["Cu", "4c", 0, 0.3408, 0.25], ["Cu", "8f", 0, 0.4168, 0.5288], ["Se", "4c", 0, 0.7497, 0.25], ["Se", "8f", 0, 0.166, 0.0711], ["Se", "8f", 0, 0.4397, 0.1193]], "relaxed_in": "r²SCAN", "starting_structure": "a calculated one from the Materials Project"}, "ground_state": {"method": "r²SCAN", "program": "our DFT code", "energy_above_hull_meV_per_atom": 6, "magnetic_order_without_4f_moments": "none"}, "notes_on_the_results": {"notes": ["Of the sites that DFT relaxed, the cheapest is Cu2.", "Relaxing moves the nearest atoms: 4 Se by 0.02 Å outwards on average; 1 Cu by 0.04 Å inwards.", "It has no moment in this cell, where both spins share an odd number of electrons equally, though a lone vacancy would have at least one unpaired. The crystal's gap in r²SCAN is 1.38 eV, and the vacancy leaves 1.0 holes in the valence band or near it. Electrons or holes crowd the band of so small a cell, and an estimate of that, 0.08 eV, has been taken off the energy.", "A learned potential (PET-OMat) gave DFT its first guesses, and found no other low minimum by pushing the atoms around this vacancy. Also relaxed: Cu1, 0.07 eV higher (its largest move is K's 0.12 Å).", "The crystal lies above a mixture that has elemental Cu, so Cu's chemical potential in it may be above the element's, which would raise the energy by as much."]}, "run_times": {"this_property": ["The learned potential PET-OMat, relaxations of a supercell with a vacancy (109 atoms, 2 defect positions): 54 s on 16 vCPUs (AMD EPYC).", "Our DFT code, r²SCAN relaxation in a fixed cell, 3 runs (4 k-points): from 66 s (109 atoms, 6 steps) to 73 s (109 atoms, 5 steps) on 16 vCPUs, summing to 3.4 min.", "Our DFT code, r²SCAN single point, 8 runs (109 atoms): from 41 s to 96 s (both of those: 4 k-points) on 16 vCPUs, summing to 9.4 min.", "Our DFT code, r²SCAN single point, 2 runs (22 atoms): 40 s (20 k-points) and 42 s (40 k-points) on 4 vCPUs (Intel Xeon).", "Together these used 3.8 vCPU-hours.", "Its runs, timed or not, include those on the perfect crystal, but not any shared ones behind its element's energy."]}}